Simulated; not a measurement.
{"formula": "K3LiNiO4", "space_group": "C2/c", "property": "magnetocrystalline anisotropy and orbital moments", "method": {"name": "r²SCAN with spin–orbit coupling, in the projected form, by second variation, without the spins' canting", "program": "dft", "known_error": "Our tests hardly cover such a crystal, and so don't give its error. r²SCAN has no unique form for spins that can tilt. On 60 random magnets with small cells, in the DFT code but with older PAW data and coarser k-meshes, the spin–orbit part in its multicollinear form, which we trust less, differed from the projected form's by a median of 21%, and had the other sign for 6."}, "notes": ["These values belong to the calculated collinear order, which may well not be the real one, and another order would have others.", "None of the insulators with first-row d³ or high-spin d⁵ ions that we set against measurement had a measured anisotropy over 0.3 meV per magnetic atom. Where the calculated one was larger, PBE and r²SCAN have differed by as much as a factor of two or three.", "The anisotropy is for 0 K, and includes the dipolar energy. We haven't tested the orbital moments against measurements.", "An element's sites are numbered as they come in the structure.", "The remaining notes are on the crystal's structure and ground state.", "In our tests on oxides, the gap in r²SCAN with a U missed measured ones by 0.5 eV on average, and was about as often too wide as too narrow.", "r²SCAN+U can choose the wrong magnetic order, or give one to a crystal that really has none."], "caution": "Some of these results are doubtful; see the notes after them.", "structure": {"cell": {"a": 10.466, "b": 9.425, "c": 5.717, "beta": 104.36}, "sites": [["K", "4e", 0, 0.0962, 0.25], ["K", "8f", 0.1559, 0.4105, 0.4892], ["Li", "4e", 0, 0.7735, 0.25], ["Ni", "4c", 0.25, 0.25, 0], ["O", "8f", 0.0951, 0.3191, 0.0308], ["O", "8f", 0.1627, 0.1355, 0.7591]], "relaxed_in": "r²SCAN+U (U = 2.4 eV on Ni)", "starting_structure": "a calculated one from the Open Quantum Materials Database"}, "values": {"anisotropy_constant_MJ_per_m3": 0.59, "anisotropy_energy_meV_per_magnetic_atom": 0.5, "easy_axis": "[1 0 0.54]", "hard_axis": "b", "direction_is_clear_of_the_known_error": null, "spin_magnetisation_T": 0.17, "orbital_moments_μB": {"spins along [1 0 0.54]": {"Ni": 0.082, "O1": 0.012, "O2": 0.007}, "spins along [−0.03 0 1]": {"Ni": 0.053, "O1": 0.003, "O2": 0.006}}}, "ground_state": {"method": "r²SCAN+U", "program": "dft", "energy_above_hull_meV_per_atom": 57, "magnetic_order": "ferromagnetic", "kind_of_order_is_decided_in_this_method": false}, "notes_on_the_results": {"notes": ["These values may be far off, even in sign, since it is an insulator whose Ni has 4 of one spin's d orbitals, and 2 of the other's, over 80% full.", "Spin–orbit coupling is added to the collinear state by second variation. In r²SCAN the spin moments within atomic spheres are Ni 1.01, O1 0.21, O2 0.21 μB. This calculation leaves out the U, so its moments and gap differ from the ground state's. Without spin–orbit coupling, and on a rough k-mesh, the gap is about 0.5 eV.", "The easiest direction comes out as [1 0 0.54]. Spins along [−0.03 0 1] cost 0.50 meV per magnetic atom more, and along b, the hardest, 0.56. The barrier between the first two is K = 0.59 MJ/m³.", "In meV per magnetic atom, the energy along [−0.03 0 1] less that along [1 0 0.54] is made of +0.50 from spin–orbit coupling in second variation and +0.01 from the dipolar fields between the atoms (without a sample's shape). Half the change in each element's spin–orbit energy is K −0.01, Li +0.00, Ni +0.49, O +0.02. That splits what two elements cause together equally between them, and would add up to the first part if second order were exact.", "Orbital moments are means over a site's atoms, projected on orthogonalised (Löwdin) atomic orbitals, in second variation, and positive where parallel to the atom's spin.", "The anisotropy field 2|K|/M would be 8.7 T and the hardness 5.05, but no field, magnetic hardness or energy product is given as a value where μ₀M is under 0.2 T.", "The dipolar part is summed over the spin density of the run without spin–orbit coupling. It leaves out each atom's field on itself, taking an atom to be all the points that lie nearest to it. With touching spheres as the atoms, it would be +0.00 meV per magnetic atom, in place of +0.01.", "In its projected form, r²SCAN sees the spin density only along the direction that is being tested, so a tilt of the spins away from that direction has no exchange field. Symmetry lets the spins cant when they lie along some of these directions. The projected form leaves out the energy of that canting, which can exceed the whole anisotropy, and reverse its sign. Second variation in the multicollinear form, which includes canting but can also give an ion a false anisotropy, above all one of spin ½, would make the whole energy along [−0.03 0 1] less that along [1 0 0.54] +0.03 meV per magnetic atom, in place of +0.50.", "The finest k-mesh has 480 points, with a smearing of 0.05 eV. The directions are compared by their free energies at that smearing. The PAW data and the cutoff, of 594 eV, are the defaults of the DFT code.", "The remaining notes are on the crystal's structure and ground state.", "The magnetic order is undecided, since the lowest states are too close to rank with confidence.", "The gap depends on the order: in r²SCAN+U and on the same k-points, another state, with opposed spins and no net moment, has a gap that is 0.14 eV wider."]}, "run_times": {"this_property": ["r²SCAN single point (18 atoms, 60 k-points, spin-polarised): 40 s on 4 vCPUs (Intel Xeon).", "NumPy and SciPy, dipolar sum over the spin density: 19 s on 4 vCPUs (Intel Xeon).", "r²SCAN single point with force-theorem magnetic anisotropy, continued from the converged state, 2 runs (18 atoms, 60 k-points, 480-point k-mesh for the non-self-consistent bands, spin-polarised): 4.1 to 4.8 min each on 4 vCPUs (Intel Xeon).", "Together these used 40 vCPU-minutes."]}}